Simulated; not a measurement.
{"formula": "BaSrAg2Sb2", "space_group": "P-3m1", "property": "relaxed structure and formation energy", "method": {"name": "r²SCAN+rVV10", "program": "dft"}, "notes": ["A learned potential took the relaxation's first steps, and DFT finished it. No distortion of lower symmetry was looked for, except any that an order of spins or orbitals brings, so the crystal may be unstable against one.", "The values with spin–orbit coupling rest on a further run, with no atom moved. All the others leave it out.", "The hull is built from a list of measured and predicted phases of these elements, in the same method. Most of those were relaxed by a learned potential and then loosely by DFT, which in a few left the potential's cell as it was.", "In our tests the cohesive energies of 22 transition metals missed by 0.4 eV per atom on average, and a compound carries its elements' errors in proportion.", "The formation energy is relative to bcc Ba, fcc Sr (ferromagnetic in r²SCAN+rVV10, unlike the real metal; the moments lower that metal by about 8 meV per Sr atom), fcc Ag and rhombohedral Sb.", "Our list of phases has no other structure of this formula, so none was compared.", "With spin–orbit coupling a gap in r²SCAN+rVV10 is usually too narrow, so it needn't be nearer the real one than the gap without."], "caution": "Some of these results are doubtful; see the notes after them.", "values": {"formation_energy_eV_per_atom": -0.9, "energy_above_hull_meV_per_atom": 0, "cohesive_energy_eV_per_atom": 3.58, "band_gap_eV": 0.22, "gap_is_direct": false, "least_direct_gap_eV": 0.77, "density_g_per_cm3": 6.42, "volume_Å3_per_atom": 29.5, "magnetic_order": "none", "formation_energy_with_spin_orbit_eV_per_atom": -0.9, "band_gap_with_spin_orbit_eV": 0.06, "least_direct_gap_with_spin_orbit_eV": 0.62, "dimensions_of_bonding": 3, "is_polar": false, "nearest_neighbours_Å": {"Ag–Sb": 2.78, "Sr–Ag": 3.44, "Ba–Sb": 3.6}, "neighbours": {"Ba": "6 Sb at 3.60 Å and 6 Ag at 3.67 Å", "Sr": "6 Ag at 3.44 Å and 6 Sb at 3.50 Å", "Ag": "3 Sb at 2.78 Å, 3 Sr at 3.44 Å and 3 Ba at 3.67 Å", "Sb": "3 Ag at 2.78 Å, 3 Sr at 3.50 Å and 3 Ba at 3.60 Å"}, "lowest_mixture_of_other_formulas": [{"formula": "BaAgSb", "space_group": "P6_3/mmc", "share_of_atoms": 0.5, "formation_energy_eV_per_atom": -0.925, "structure_is_from": "the Materials Project"}, {"formula": "SrAgSb", "space_group": "P6_3/mmc", "share_of_atoms": 0.5, "formation_energy_eV_per_atom": -0.87, "structure_is_by_analogy": true}], "energy_above_that_mixture_meV_per_atom": -2}, "structure": {"cell": {"a": 4.804, "c": 8.856}, "sites": [["Ba", "1a", 0, 0, 0], ["Sr", "1b", 0, 0, 0.5], ["Ag", "2d", "1/3", "2/3", 0.2707], ["Sb", "2d", "1/3", "2/3", 0.7406]], "relaxed_in": "r²SCAN+rVV10", "before_relaxation": {"source": "a calculated one from the Alexandria database", "space_group": "P-3m1", "cell": {"a": 4.857, "c": 9.012}, "sites": [["Ba", "1a", 0, 0, 0], ["Sr", "1b", 0, 0, 0.5], ["Ag", "2d", "1/3", "2/3", 0.2708], ["Sb", "2d", "1/3", "2/3", 0.7405]]}}, "notes_on_the_results": {"notes": ["With a gap as narrow as this crystal's, r²SCAN+rVV10 can put the wrong valley lowest, as it does in Ge.", "The relaxed crystal is itself among the listed phases, one from OQMD.", "No moments survive from a start with parallel spins.", "The band gap is indirect, from Γ to M. The least direct gap lies at a point near k = (0, 0, 0.06). Here k is in the reciprocal axes of the conventional cell.", "In r²SCAN+rVV10, a gap as narrow as this crystal's is often half the real one, or less."], "on_the_method": {"known_error": "On compounds with a large volume per atom in our tests, it missed measured formation enthalpies by 0.06 eV per atom and volumes by 1.7% on average. Its competing phases and elements may have used any of our builds. Put on one zero, their energies agreed within 0.13 meV per atom in nine of ten, but about one magnetic run in fifty ended in another state."}}, "run_times": {"relaxation_and_ground_state": ["The learned potential PET-MAD, first guess at the structure, which DFT may not use (6 atoms): 10 s on 4 vCPUs (AMD EPYC).", "r²SCAN+rVV10 single point, 6 runs (6 atoms): from 8 s (75 k-points, light settings) to 18 s (288 k-points) on 4 vCPUs (Intel Xeon), summing to 77 s.", "r²SCAN+rVV10 relaxation (6 atoms, 144 k-points, 5 steps): 26 s on 4 vCPUs (Intel Xeon).", "r²SCAN+rVV10 single point with band energies, 2 runs (6 atoms, 196 k-points): 25 s (bands at 35 k-points) and 34 s (bands at 111 k-points) on 4 vCPUs (Intel Xeon).", "r²SCAN+rVV10+SOC single point with band energies, 2 runs (6 atoms, 75 k-points): 4 s (bands at 11 k-points) and 7 s (with a search for the band edges over many further k-points) on 16 vCPUs.", "Together these used 14 vCPU-minutes."]}}